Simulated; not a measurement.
{"property": "core-level binding energies and their shifts (XPS)", "surface": "bare amorphous Al₂O₃", "species": "H2S (hydrogen sulfide), adsorbed whole. Its S is bonded to 1 Al of the surface. It donates 1 hydrogen bond.", "series": ["Core levels after adsorption of the hydrides of Si, P, S and Cl on bare amorphous Al₂O₃, changing the element", "Core levels after adsorption of H2S on bare Al₂O₃, changing its form and face", "Core levels after adsorption of H2S on amorphous Al₂O₃, changing how the surface is ended"], "slab": "The slab was cut from a glass that the learned potential PET-MAD-S 1.6 quenched from the melt, and that r²SCAN+rVV10 relaxed to zero stress. Its lower part is held, and carries three split water molecules. That potential placed the water, and annealed the slab, and r²SCAN+rVV10 then chose among several forms. Here its cell has 36 Al, 57 O, 8 H and S in all, on 1.11 nm², which makes 0.90 of the added species per nm². This is one patch of 1.1 nm² of one glass, whose sites differ from each other and from other patches'.", "definition": "A binding energy is the energy that takes one electron out of that atom's core shell, with the other electrons relaxed and the nuclei held, as in the main line of an X-ray photoelectron spectrum (XPS). It counts from the clean face's vacuum level, with the substrate's own lines held where they are on the clean face, as spectra are aligned in practice. A measured spectrum counts from the sample's Fermi level, and so lies several eV lower, so it's the distances between the lines here, the substrate's included, that compare with one. A shift is this line less the other, so that a positive one is a higher binding energy. Its initial-state part is the change in the depth of the shell's Kohn–Sham level without a hole, and its final-state part is the rest, which is negative where the hole is better screened. Satellites, multiplets and vibrations are left out.", "method": "Plane-wave PAW DFT in VASP 6.6.1, in r²SCAN, HSE06 and PBEsol, all on that one structure, with a cutoff of 450 eV, real-space projectors, Gaussian smearing of 0.05 eV, the Γ point, and the Coulomb kernel cut off across the vacuum. The PAW files are Al_GW, O, H and S_GW. Each energy is the difference of two self-consistent total energies, with and without the hole (ΔSCF). The hole is spherical and has no spin, and the rest of the core is frozen. The runs have no spin. The electron leaves the slab. Our own classical correction turns the thin slab, with a hole in every cell, into a thick solid with one hole. It treats the hole as a charge in a layered dielectric (after Komsa and Pasquarello, Phys. Rev. Lett. 110, 095505, 2013), whose permittivity is the slab's own answer to a field in r²SCAN. With a hole the bands' fillings are held, with few or no empty bands, so VASP's warnings of too few bands and of their order are expected. The energy is minimised until a step gains under 3 meV, or for at most 16 steps (twice, if those still gain over 30), in PBEsol from the ground state's orbitals, and then in each other functional from the last one's. That aims at the state which grows out of the ground state, though where the hole pulls an empty level down, electrons can drift into it. Charges are Bader's, from critic2, and count the hole's own. They're only a rough guide to a shift, since a hole makes its atom's basin swell, and the border between two atoms of one element moves easily. So a species' gain of Bader electrons overstates what the hole draws from the slab, most of all where its atom is bonded to the surface. A bond here is a distance within about 0.4 Å of the sum of two covalent radii.", "scale": "The calculation gives only differences, so each functional is made to match one measured line of each element, which no shift depends on: S 2p3/2 at 170.2 eV in H2S gas (as given by Jolly, 1980); Al 2p3/2 at 72.7 eV from the Fermi level in aluminium (as given by Preobrajenski et al., 2021), with HSE06 made to match r²SCAN on AlCl3 gas instead; O 1s at 539.9 eV in H2O gas (as given by Ozaki et al., 2016). ", "known_errors": "Our lab check was on OH, water and small molecules on oxides, half of them on TiO₂. r²SCAN missed 14 measured shifts between two lines of one element in one sample by 0.30 eV on average, or 11% of their mean size (HSE06 by 0.31 eV and PBEsol by 0.29 eV), and by 1.1 at most, and had the right sign in 14 of the 14 of 0.2 eV or more. It missed 4 distances between lines of unlike elements by 0.34 eV on average, or 0.16% (HSE06 by 0.26 eV and PBEsol by 0.53 eV), and by 0.5 at most. That met our own marks. It had no case like this one, with such a species on this sort of substrate, so these values' errors may be larger. The scale of Al is set in a metallic crystal, and carries over to other materials less well. On such scales r²SCAN's binding energies of gases were off from measurements by -0.1 to +0.1 eV for Sn, -1.2 to -0.3 eV for Ti, -1.1 to -0.3 eV for Cr, +0.3 to +0.4 eV for Fe and +0.2 to +0.9 eV for Co (at most 0.3%), and no other element was tested. A distance between such a line and another element's has that error too, and shifts between like compounds should be surer. On the molecules by which we chose the PAW files, r²SCAN's shifts differed on average from those of all-electron PySCF, whose whole core relaxes, by 0.29 eV for S (6%; 6 molecules; 0.05 eV in the final-state part alone), 0.15 eV for Al (6%; 6 molecules; 0.09 eV in the final-state part alone) and 0.03 eV for O (2%; 8 molecules; 0.05 eV in the final-state part alone). In tests on a few insulators and semiconductors, a line moved by 0.03 eV on average and 0.16 at most with the holes twice as far apart, at the same coverage (21 holes, in PBEsol); by 0.03 eV on average and 0.10 at most with a thicker slab (9 holes, in PBEsol); by 0.01 eV on average and 0.08 at most with a finer k-mesh (15 holes, in PBEsol); by 0.03 eV on average and 0.13 at most with a cutoff of 600 eV and exact projectors (9 holes, in r²SCAN). Between our thin slabs of one compound, the distance of the substrate's own lines from each other varies by up to about 0.4 eV (0.7 in SrTiO₃). No shift of a surface species from a free molecule was checked against measurements, and such a one also has the error of the face's vacuum level. The lines are for this coverage, and include the field of the species in the other cells. In three PBEsol tests outside metals, a quarter of the coverage moved a line by 0.14 to 0.37 eV, or 14 to 27% of the species' change to the vacuum level. A line also depends on its structure: bonds 0.02 Å shorter moved one molecule's Hf 4f by 0.22 eV.", "substrate": {"about": "Its own lines are of a hole on one atom near the clean slab's middle, which is only 4 Å under its outermost atoms, moved by their initial-state shifts to the mean of that element's atoms there.", "binding_energy_eV": {"Al 2p3/2": {"r²SCAN": 80.01, "HSE06": 79.96, "PBEsol": 79.77}, "O 1s": {"r²SCAN": 536.87, "HSE06": 536.83, "PBEsol": 536.89}}, "standard_deviation_of_those_atoms'_levels_in_r²SCAN_eV": {"Al": 0.31, "O": 0.49}, "electronic_permittivity_in_the_slab's_middle_in_r²SCAN": 2.8, "change_of_the_vacuum_level_from_the_clean_face's_in_r²SCAN_eV": -0.53}, "lines": [{"line": "S 2p3/2", "atom": "S1", "which_is": "S in H2S, bonded to 2 H, and to Al of the surface", "atoms_like_it_with_itself": 1, "bond_lengths_ang": {"H": [1.35, 1.36], "surface Al": [2.48]}, "hydrogen_bonds": ["donated to O, 2.24 Å from the H"], "height_over_the_clean_face's_outermost_heavy_atom_ang": 1.8, "binding_energy_eV": {"r²SCAN": 170.59, "HSE06": 170.66, "PBEsol": 170.45}, "shifts": [{"from": "free H2S's S bonded to 2 H", "eV": {"r²SCAN": 0.39, "HSE06": 0.46, "PBEsol": 0.25}, "initial-state_part_in_r²SCAN_eV": 1.8, "final-state_part_in_r²SCAN_eV": -1.41}], "in_r²SCAN": {"bader_charge_without_and_with_the_hole_e": [-0.07, -0.12], "species'_gain_of_bader_electrons_with_the_hole": 0.2, "correction_for_the_hole's_images_already_included_eV": 2.99}}, {"line": "Al 2p3/2", "atom": "Al2", "which_is": "surface Al bonded to 3 O, and to S of the species", "atoms_like_it_with_itself": 1, "bond_lengths_ang": {"O": [1.69, 1.69, 1.8], "species S": [2.48]}, "height_over_the_clean_face's_outermost_heavy_atom_ang": -0.2, "binding_energy_eV": {"r²SCAN": 79.45, "HSE06": 79.44, "PBEsol": 79.29}, "shifts": [{"from": "the substrate's own line", "eV": {"r²SCAN": -0.56, "HSE06": -0.53, "PBEsol": -0.48}, "initial-state_part_in_r²SCAN_eV": -0.79, "final-state_part_in_r²SCAN_eV": 0.23}], "in_r²SCAN": {"bader_charge_without_and_with_the_hole_e": [2.45, 2.81], "correction_for_the_hole's_images_already_included_eV": 2.78}}], "agreement_of_the_functionals": {"shifts_whose_sign_they_agree_on": 2, "shifts_whose_sign_they_disagree_on": 0, "their_mean_span": "0.14 eV, or 30% of the shifts' mean size"}, "clean_face's_top_atoms'_binding_energies_in_r²SCAN_eV": ["Al bonded to 4 O, 1.8 Å deep: 80.06", "Al bonded to 5 O, 0.9 Å deep: 79.80", "Al bonded to 5 O, 2.2 Å deep: 80.39", "Al bonded to 3 O, 0.5 Å deep: 79.98"], "structure": {"about": "In Å, with z along the outward normal. The atoms with lines are numbered, and the rest of the species and the slab's nearest atoms follow.", "cell_ang": [[10.363, 0.0, 0.0], [-0.074, 10.699, 0.0], [0.0, 0.0, 22.0]], "atoms": ["S1 0.00 0.00 0.00", "Al2 -0.43 1.38 -2.01", "H 1.09 -0.68 -0.41", "H -0.85 -0.83 -0.65", "O -2.11 1.33 -1.81", "O 0.69 2.62 -2.27", "O 0.19 0.11 -3.12", "O -2.18 -1.25 -2.41", "Al -3.15 0.26 -2.74", "Al -0.99 -0.84 -4.03", "O 2.40 -1.63 -3.01", "Al 1.87 -0.10 -3.52", "Al 2.16 2.87 -3.11", "O -2.37 0.31 -4.39", "Al -2.17 -2.84 -3.02", "O -0.43 1.86 -5.39", "O -0.53 -2.60 -3.70", "O 3.01 1.21 -2.99"]}, "run_times": ["the ground state of a slab in VASP, in PBEsol and then r²SCAN and then HSE06, with its answer to a field (102 atoms): 516 s on 16 vCPUs (Intel Xeon).", "a core hole of a slab in VASP, in PBEsol and then r²SCAN and then HSE06, 2 runs (102 atoms): 266 to 388 s each on 16 vCPUs (AMD EPYC, Intel Xeon)."]}